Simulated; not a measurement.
{"property": "adsorption energy", "adsorbate": "HfCl4", "adsorbate_name": "hafnium tetrachloride", "adsorbate_formula": "Cl4Hf", "surface": "bare Rh(111)", "series": ["Adsorption of compounds of Hf on bare Rh(111), changing the ligands", "Adsorption of the compounds MCl4 on bare Rh(111), changing the central atom M", "Adsorption of HfCl4 on the close-packed faces of bare metals, changing the metal"], "definition": "The energy of the slab with one adsorbate, less those of the relaxed clean slab and the free adsorbate, so that a negative one means binding. It has no zero-point, thermal or spin–orbit term.", "method": "Plane-wave PAW DFT, with a dipole correction and Gaussian smearing of 0.2 eV, extrapolated to none. r²SCAN+rVV10 relaxed the slabs at a cutoff of 570 eV with a shifted 2×2 mesh, and their energies are single points with a Γ-centred 3×3 mesh. rev-vdW-DF2 and vdW-DF2 each relaxed the lowest structure and its references again, with no search of its own (so a looser form may be lower in it) and with the slab scaled to its own lattice, at 510 eV (570 for vdW-DF2). The free adsorbate is in a box, at Γ with 0.01 eV of smearing. The DFT code's cutoffs are the middle of a smooth edge, and its single points have its search for lower electronic states. The slab's runs have no spin, though r²SCAN+rVV10 would lower the clean one's free energy at this smearing by 0.10 eV by making it magnetic, which is probably an artefact.", "slab": "The slab was cut from the bulk crystal, with 4 atomic layers. The lowest 2 are held at the bulk's places. Its cell has 64 Rh, and one adsorbate on one side, which is 1.01 per nm².", "search": "The learned potential PET-MAD with D3 and another learned potential proposed poses from 208 starts and 48 further moves. DFT took a few steps in 10 trials, and went on to relax 4. The search was for the whole molecule, and didn't look for its reactions, whose products may lie much lower. Starts were put in contact, so a barrier may lie between the gas and a structure here.", "known_errors": "Against 16 measured energies of NH₃ and small organic molecules on Cu, Ag, Au and Pt, r²SCAN+rVV10 failed our check. It missed them by 0.22 eV on average (31% of their mean), always binding too strongly, and changes between like cases by 0.22 eV (42%). The other methods' errors in the energies were 11% in rev-vdW-DF2, 34% in vdW-DF2 and 55% in RPBE (4 cases). None of those adsorbates had Cl or Hf. Against the RPA on its own structures, on Cu, Ru, Mo and TiN, r²SCAN+rVV10 bound molecules more strongly by 0.42 eV on average (44%, in 38 cases), and atoms and radicals by 0.45 eV (12%, in 17). rev-vdW-DF2 did so by 21% and 13%. In 70 random cases, two searches that were at least as thorough as this one differed by over 0.05 eV in five (by up to 1.2 eV, or about 50%), and in a sixth only one of them found a minimum with the molecule whole. So a lower structure is missed in a few per cent or more. In 25 cases, 1.3 to 2 times the area moved the energy by 0.02 eV on average (1%), and 0.19 at most. On ten metallic faces two more held layers moved CO's and O's energies by 0.06 eV on average (2%), and by 0.13 at most.", "adsorption_energy_eV": {"r²SCAN+rVV10": -2.69, "rev-vdW-DF2": -2.19, "vdW-DF2": -1.21}, "agreement": "The 3 functionals agree on the sign. They span 1.48 eV, or 55% of r²SCAN+rVV10's value.", "log10_of_the_desorption_rate_per_s": {"about": "Only an estimate, which takes the binding energy for the barrier. Its prefactor of 1e16 per second is assumed, and could be off by two or three powers of ten. Each 0.1 eV of error in the energy is about another, and r²SCAN+rVV10 mostly binds too strongly, so the true rate is probably higher, and may lie outside the range. A reaction may come first.", "150 °C": {"r²SCAN+rVV10": -16, "range_over_the_functionals": [-16, 2]}, "300 °C": {"r²SCAN+rVV10": -8, "range_over_the_functionals": [-8, 5]}}, "in_r²SCAN+rVV10": {"geometry": {"about": "A bond here is a distance within 0.4 Å of the sum of two covalent radii, or 0.3 Å with H.", "binding": "Its Hf is bonded to 3 Rh of the surface; 3 of its Cl are each bonded to 1 Rh of the surface.", "bonds_to_the_surface": {"adsorbate Hf (which had bonds to 4 Cl) to surface Rh": {"ang": [2.47, 2.91, 3.21], "bond_index_ICOBI": [0.9, 0.23, 0.14]}, "adsorbate Cl (which had bonds to 1 Hf) to surface Rh": {"ang": [2.41, 2.41, 2.43], "bond_index_ICOBI": [0.29, 0.29, 0.27]}}, "height_of_its_lowest_Hf_over_the_outermost_Rh_ang": 2.29, "its_most_changed_bonds_free_and_adsorbed_ang": {"Hf–Cl": [[2.3, 2.514], [2.3, 2.509], [2.3, 2.506], [2.3, 2.342]]}, "largest_move_in_the_slab_but_for_H_ang": {"Rh": 0.11}, "shortest_distance_to_its_periodic_images_ang": 6.57}, "parts_of_the_energy_eV": {"straining_the_slab": 0.17, "straining_the_adsorbate": 2.77, "joining_the_two_in_those_shapes": -5.63}, "rVV10's_term_within_the_whole_eV": -0.8, "bader_charges_e": {"net_on_the_adsorbate's_atoms": -0.13, "at_its_closest_bonds_before_and_after": {"adsorbate Cl (which had bonds to 1 Hf)": [-0.6, -0.56], "adsorbate Hf (which had bonds to 4 Cl)": [2.39, 2.19], "surface Rh": [-0.06, -0.4]}}, "dipole_of_the_free_adsorbate_debye": 0.01, "work_function_clean_and_covered_eV": [5.23, 5.51], "d_band_centre_of_the_clean_site_from_the_fermi_level_eV": {"Rh": -1.91}, "vibrations": {"about": "Harmonic and unscaled. The slab is fixed but for atoms bonded to the adsorbate (unless 6.5 or more times as heavy as their partner), so some modes are partly the slab's. The zero-point change is with all of it fixed. The adsorbed list has only modes with over 12% of their kinetic energy on the adsorbate, so it may lack the Hf–Rh stretching against the surface, in which mostly the slab's lighter atom moves. Modes against the surface are rough, and those under 100 cm⁻¹ aren't listed.", "free_per_cm": [398, 396, 396, 383, 103, 103, 103, 103, 103], "adsorbed_per_cm": [355, 279, 268, 257, 233, 213, 211, 189, 188, 142, 141, 125, 123, 119, 101], "change_of_zero_point_energy_on_adsorption_eV": 0.01}, "other_relaxed_structures": [{"binding": "Its Hf is bonded to 4 Rh of the surface; 4 of its Cl are each bonded to 1 Rh of the surface.", "closest_bonds": ["adsorbate Hf (which had bonds to 4 Cl) to surface Rh, 2.39 Å", "adsorbate Hf (which had bonds to 4 Cl) to surface Rh, 2.90 Å"], "energy_from_the_same_zero_eV": -2.59}], "structure": {"about": "In Å, from the slab's nearest atom, with z along the outward normal.", "cell_ang": [[10.714, 0.0, 0.0], [-5.357, 9.279, 0.0], [0.0, 0.0, 27.0]], "adsorbate": ["Hf -1.85 -1.62 2.21", "Cl -0.96 -3.17 3.72", "Cl -4.14 -2.62 2.40", "Cl -3.07 0.56 2.34", "Cl 0.20 -0.17 2.39"], "nearest_atoms_of_the_slab": ["Rh 0.00 0.00 0.00", "Rh -4.06 -2.34 0.00", "Rh -2.73 0.05 -0.01", "Rh -1.33 -2.37 -0.09", "Rh -4.06 2.34 -0.11", "Rh -5.41 0.01 -0.11", "Rh -5.39 -4.65 -0.11", "Rh -1.36 2.35 -0.11", "Rh 1.33 -2.35 -0.10", "Rh 2.67 0.00 -0.11", "Rh -2.69 -4.66 -0.10", "Rh -6.73 -2.33 -0.10", "Rh 1.32 2.32 -0.11"]}}, "as_the_other_functionals_relaxed_it": {"rev-vdW-DF2": {"lattice_longer_by_percent": 0.6, "bond_from_its_Hf_to_Rh_ang": 2.5}, "vdW-DF2": {"lattice_longer_by_percent": 4.3, "binding": "Its Hf is bonded to 2 Rh of the surface; 3 of its Cl are each bonded to 1 Rh of the surface.", "bond_from_its_Hf_to_Rh_ang": 2.56}}, "orbital_levels_from_the_vacuum_eV": {"about": "An empty level within 1.2 eV of the vacuum is left out.", "r²SCAN+rVV10": {"free_adsorbate": {"highest_filled": -8.66, "lowest_empty": -2.77}}}, "runs_below": "They are those on the slab with its adsorbate, and any that ran out of memory. The references' had like inputs, and are left out with their warnings. The first steps were stopped after six on purpose, which the DFT code can call a failure.", "run_times": ["relaxations with a learned potential, and not DFT (69 atoms): 18 s on one shared H100.", "search for poses with the learned potential PET-MAD-S 1.6.0 and D3 (69 atoms): 614 s on 16 vCPUs (Intel Xeon).", "r²SCAN+rVV10 first steps from several poses in the DFT code, 3 runs (69 atoms): 396 to 849 s each on 8 vCPUs (AMD EPYC).", "r²SCAN+rVV10 relaxation, 2 runs (69 atoms): 385 to 465 s each on 8 vCPUs (AMD EPYC).", "r²SCAN+rVV10 forces at displaced structures, for vibrations, in the DFT code (69 atoms): 4,725 s on 8 vCPUs (AMD EPYC).", "r²SCAN+rVV10 single point, 2 runs (69 atoms): 445 to 877 s each on 8 vCPUs (AMD EPYC).", "rev-vdW-DF2 relaxation (69 atoms): 147 s on 8 vCPUs (AMD EPYC).", "rev-vdW-DF2 single point (69 atoms): 120 s on 8 vCPUs (AMD EPYC).", "vdW-DF2 relaxation (69 atoms): 228 s on 8 vCPUs (AMD EPYC).", "vdW-DF2 single point (69 atoms): 153 s on 8 vCPUs (AMD EPYC)."]}